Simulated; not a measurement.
{"formula": "ErPt3", "space_group": "Pm-3m", "property": "relaxed structure and ground state", "method": {"name": "LAK", "program": "VASP 6.6.1", "in_general": "The crystal is relaxed with density functional theory in VASP, a plane-wave PAW code, using LAK, a meta-GGA functional, with spin. DFT starts from a learned potential's guess (PET-MAD or PET-OMat) where that lies near the starting structure, and from the starting structure too where the guess goes far. A few collinear magnetic orders are tried wherever a moment survives, and the relaxation keeps the starting symmetry unless such an order lowers it. All this is at 0 K, for perfectly ordered crystals, without zero-point energy, spin–orbit coupling, a Hubbard U or long-range dispersion forces. VASP gives the energies, forces and stresses, and our own optimiser moves the atoms and the cell, with the stress corrected for the finite cutoff.", "caveats": ["Holding 4f in the core can leave false steps in formation energy against La and Lu, which keep it in the valence. We haven't measured them in LAK. A frozen 4f shell overstates the lanthanides' contraction. In our r²SCAN tests against measured cells, insulators' volumes were typically 2% too large with Pr or Nd and 1 to 2% too small with Dy to Tm, against 0.5% too large with Y, La or Lu.", "Our PAW files hold the 4f electrons of Er in the core, as those of a trivalent ion, so its 4f moments and levels are left out unless a method treats that shell by name."]}, "notes": ["Er is calculated as trivalent, with its 4f electrons held in the core, so their moment and levels are left out.", "Holding 4f in the core can leave false steps in formation energy against La and Lu, which keep it in the valence. We haven't measured them in LAK. A frozen 4f shell overstates the lanthanides' contraction. In our r²SCAN tests against measured cells, insulators' volumes were typically 2% too large with Pr or Nd and 1 to 2% too small with Dy to Tm, against 0.5% too large with Y, La or Lu."], "values": {"volume_Å3_per_atom": 17.62, "density_g_per_cm3": 17.73, "formation_energy_eV_per_atom": -1.08, "band_gap_eV": 0.0, "magnetic_order_without_4f_moments": "none"}, "structure": {"cell": {"a": 4.131}, "sites": [["Er", "1a", 0, 0, 0], ["Pt", "3c", 0, 0.5, 0.5]], "relaxed_in": "LAK", "starting_structure": "a measured one from the Crystallography Open Database", "before_relaxation": {"space_group": "Pm-3m", "cell": {"a": 4.052}, "sites": [["Er", "1a", 0, 0, 0], ["Pt", "3c", 0, 0.5, 0.5]]}}, "measured": ["Measured at an unlisted temperature: a = 4.052 Å (Erdmann and Keller, Journal of Solid State Chemistry 7, 40, 1973; COD 1524324). The relaxed volume is 6.0% larger."], "notes_on_the_results": {"notes": ["Relaxed ErPt₃: space group Pm-3m, 4 atoms in the primitive cell, 17.62 Å³ per atom, 17.73 g/cm³", "Neighbours: Er has 12 Pt at 2.92 Å [cuboctahedron]. Pt has 4 Er at 2.92 Å and 8 Pt at 2.92 Å [cuboctahedron].", "Formation energy: −1.080 eV per atom, from hcp Er (space group P6_3/mmc, with weak ferromagnetic 5d moments in LAK) and fcc Pt (space group Fm-3m, ferromagnetic in LAK, unlike the real metal).", "Magnetism: no moments. No lower state came from starting with parallel spins. Er's 4f moment is left out, since its 4f electrons are held in the core.", "Band gap (LAK): none, so it is a metal. The density of states at the Fermi level, averaged over about 0.1 eV, is 0.74 per eV per atom."]}, "run_times": {"this_calculation": ["The learned potential PET-OMat, first guess at the structure, which DFT may not use (4 atoms): 12 s on 4 vCPUs (Intel Xeon).", "VASP, LAK single point, 3 runs (4 atoms, light settings): from 27 s (500 k-points) to 44 s (500 k-points, spin-polarised) on 4 vCPUs (AMD EPYC), summing to 1.8 min.", "The learned potential PET-OMat, finite-difference Hessian to precondition DFT's relaxation, 2 runs (4 atoms): 6 to 9 s each on 4 vCPUs (Intel Xeon).", "VASP, LAK relaxation, 2 runs (4 atoms): 80 s (250 k-points, 4 steps) and 2.9 min (1,458 k-points, 3 steps) on 4 vCPUs (AMD EPYC).", "VASP, LAK single point with band energies (4 atoms, 686 k-points, bands at 78 k-points): 86 s on 4 vCPUs (AMD EPYC).", "Together these used 31 vCPU-minutes."]}}